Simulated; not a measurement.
{"formula": "KBa2Cr2F11", "space_group": "I4/mmm", "property": "Bader charges", "method": {"name": "r²SCAN+U (U = 1 eV on Cr), with Bader's analysis of the density", "program": "our DFT code", "known_error": "In our tests on over 100 crystals, our DFT code's and VASP's mean charges of an element differed by 0.01 e in the median, and by about 0.3 e at most, in perchlorates, where our DFT code's match a calculation with all the electrons."}, "notes": ["A Bader charge is not an oxidation state: in a salt it's usually smaller, and in an alloy it also counts how the atoms share the space.", "Our own script averages the atoms' charges, and gives any maximum of the density on a bond between two like atoms of a non-metal or metalloid to those atoms.", "The remaining notes are on the crystal's structure and ground state.", "In our tests on five chlorides and bromides, the gap in r²SCAN with a U was up to 1.5 eV too narrow. We have tested no fluoride, whose gap may be several eV too narrow.", "r²SCAN+U can choose the wrong magnetic order, or give one to a crystal that really has none."], "structure": {"cell": {"a": 5.878, "c": 15.277}, "sites": [["K", "2a", 0, 0, 0], ["Ba", "4d", 0, 0.5, 0.25], ["Cr", "4e", 0, 0, 0.3766], ["F", "2b", 0, 0, 0.5], ["F", "4e", 0, 0, 0.2519], ["F", "16m", 0.2296, 0.2296, 0.3693]], "relaxed_in": "r²SCAN+U (U = 1 eV on Cr)", "starting_structure": "a calculated one, made by putting other elements into a structure from the Materials Project or the Crystallography Open Database and relaxing it with the learned potential PET-OMat"}, "values": {"mean_charges_e": {"K": 0.94, "Ba": 1.74, "Cr": 2.04, "F": -0.77}, "mean_basin_volumes_Å3": {"K": 22.9, "Ba": 22.4, "Cr": 7.4, "F": 15.0}}, "ground_state": {"method": "r²SCAN+U", "program": "our DFT code", "energy_above_hull_meV_per_atom": 27, "magnetic_order": "antiferromagnetic"}, "notes_on_the_results": {"notes": ["The basins leave out 6% of the cell, where the density is under 0.001 electrons per bohr³."]}, "run_times": {"this_property": ["Our DFT code, r²SCAN+U single point with Bader charges (16 atoms, 147 k-points, spin-polarised): 2.2 min on 4 vCPUs (Intel Xeon)."]}}